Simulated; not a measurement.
{"formula": "Li2SnO3", "space_group": "C2/c", "property": "Seebeck coefficient against doping and temperature", "of": {"carriers": "electrons"}, "method": {"name": "Boltzmann equation at a constant relaxation time, on r²SCAN's bands with spin–orbit coupling", "program": "The DFT code and BoltzTraP2 26.3.1", "known_error": "In our only tests with gaps over 1 eV in r²SCAN, on three oxides and TiCoSb, whose gaps reach 2.2 eV, it fell short of all 14 measured coefficients, typically by a third. Our checks add no k-points between the lines that a note describes, so a value can occasionally be off by several times what they show, above all where many bands cross near an edge, as in a supercell."}, "notes": ["Each mass is that of one parabolic band with as many electrons and the same conductivity or Seebeck coefficient.", "The values without an axis are for grains of all orientations side by side. In so low a symmetry the axes are the conductivity's principal ones, which are found anew at each doping and temperature.", "While one sign of carrier conducts, the coefficient depends on how the relaxation time changes with energy, and not on its length. The second set of values has scattering in proportion to the density of states, which in doped crystals missed measurements by more, nearly always falling short, and sometimes had the wrong sign.", "The highest power factor is sought among the dopings of 10¹⁷ to 10²¹ per cm³ that give the coefficient the carriers' own sign, and leave the Fermi level within 0.5 eV of the gap.", "Doping only moves the Fermi level in the static crystal's bands, which is crude at 10²¹ per cm³. Phonon drag and polarons are left out, and whether the crystal can be so doped or so heated isn't calculated.", "The remaining notes are on the crystal's structure and ground state.", "The gap in r²SCAN is typically 20 to 30% too narrow, by our tests."], "caution": "Some of these results are doubtful; see the notes after them.", "structure": {"cell": {"a": 5.287, "b": 9.182, "c": 9.984, "beta": 100.33}, "sites": [["Li", "4c", 0.25, 0.25, 0], ["Li", "4e", 0, 0.5852, 0.25], ["Li", "8f", 0.2354, 0.4222, 0.4991], ["Sn", "4e", 0, 0.2497, 0.25], ["Sn", "4e", 0, 0.9172, 0.25], ["O", "8f", 0.1108, 0.0832, 0.1331], ["O", "8f", 0.1346, 0.4076, 0.1305], ["O", "8f", 0.1362, 0.2404, 0.6331]], "relaxed_in": "r²SCAN", "starting_structure": "a calculated one from the Materials Project"}, "values": {"net_doping_per_cm3": [1e+18, 1e+19, 1e+20, 1e+21], "seebeck_coefficient_microvolt_per_K": {"300 K": [-392, -202, -63, null], "600 K": [-482, -287, -117, null], "900 K": [-536, -340, -158, null]}, "seebeck_coefficient_with_scattering_by_density_of_states_microvolt_per_K": {"300 K": [-346, -161, -39, null], "600 K": [-434, -240, -79, null], "900 K": [-485, -289, -113, null]}, "seebeck_coefficient_by_axis_microvolt_per_K": {"best conducting": {"300 K": [-392, -202, -64, null], "600 K": [-483, -288, -117, null], "900 K": [-537, -341, -159, null]}, "second": {"300 K": [-392, -202, -63, null], "600 K": [-483, -288, -117, null], "900 K": [-537, -341, -159, null]}, "third": {"300 K": [-391, -202, -62, null], "600 K": [-481, -286, -115, null], "900 K": [-534, -338, -156, null]}}, "conductivity_over_relaxation_time_1e18_per_ohm_m_s": {"300 K": [0.061, 0.61, 5.7, null], "600 K": [0.059, 0.59, 5.6, null], "900 K": [0.057, 0.56, 5.4, null]}, "conductivity_over_relaxation_time_by_axis_1e18_per_ohm_m_s": {"best conducting": {"300 K": [0.065, 0.64, 6.1, null], "600 K": [0.063, 0.62, 6.0, null], "900 K": [0.061, 0.6, 5.8, null]}, "second": {"300 K": [0.065, 0.64, 6.1, null], "600 K": [0.063, 0.62, 6.0, null], "900 K": [0.06, 0.6, 5.8, null]}, "third": {"300 K": [0.053, 0.53, 5.0, null], "600 K": [0.051, 0.51, 4.8, null], "900 K": [0.049, 0.49, 4.7, null]}}, "fermi_level_above_the_conduction_band_bottom_eV": {"300 K": [-0.05, 0.02, 0.16, null], "600 K": [-0.16, -0.03, 0.15, null], "900 K": [-0.29, -0.11, 0.12, null]}, "conductivity_mass_in_electron_masses": {"300 K": [0.46, 0.47, 0.49, null], "600 K": [0.48, 0.48, 0.5, null], "900 K": [0.5, 0.5, 0.52, null]}, "seebeck_mass_in_electron_masses": {"300 K": [0.45, 0.45, 0.46, null], "600 K": [0.46, 0.46, 0.47, null], "900 K": [0.47, 0.47, 0.47, null]}, "highest_power_factor_over_relaxation_time_1e10_W_per_m_K2_s": {"300 K": 2.8, "600 K": 7.7, "900 K": 14}, "doping_at_that_power_factor_per_cm3": {"300 K": 3e+19, "600 K": 8e+19, "900 K": 1e+20}, "seebeck_coefficient_at_that_power_factor_microvolt_per_K": {"300 K": -131, "600 K": -133, "900 K": -135}, "gap_of_these_bands_eV": 4.12}, "ground_state": {"method": "r²SCAN", "program": "dft", "energy_above_hull_meV_per_atom": 0, "magnetic_order": "none"}, "notes_on_the_results": {"notes": ["The bands have a gap of 4.12 eV, against a gap of 4.12 eV without spin–orbit coupling.", "Within 0.3 eV of their bottom, the conduction bands have minima at Γ (one valley).", "The sums count the calculated bands' states within 1.2 eV of the band edges, with BoltzTraP2's limit on the Fermi function's argument (fd._FD_XMAX) set to 60. For the second set, our script finds the mean squared velocity at each energy in bins of 0.005 meV, on up to eight randomly shifted k-meshes.", "BoltzTraP2 interpolated the bands from 1,213 k-points that symmetry leaves distinct, and misses further points near the edges by about 2 meV. The crystal's lattice planes lie up to 9.8 Å apart, so each k-point near a band edge was put on a line of 12 across the zone, at right angles to those planes. As a check, the sums were repeated with lines of half as many, and with a Fourier series that is smoother from one line to the next, each time with other random shifts. That changes the given tables of Seebeck coefficients and conductivities by 4% or less, with a coefficient's size taken as at least 86 μV/K and at most 500.", "A null Seebeck coefficient at one doping is where the Fermi level would lie over 0.5 eV beyond the gap, which wasn't calculated."]}, "run_times": {"this_property": ["r²SCAN+SOC single point with band energies (24 atoms, 45 k-points, bands at 47 k-points): 47 s on 4 vCPUs (AMD EPYC 9R45).", "r²SCAN+SOC single point with band energies, 3 runs (24 atoms, 45 k-points): from 40 s (bands at 133 k-points) to 1.8 min (bands at 134 k-points) on 16 vCPUs, summing to 3.5 min.", "r²SCAN+SOC single point with band energies, 4 runs (24 atoms, 45 k-points): from 64 s to 4.2 min (both of those: bands at 196 k-points) on 16 vCPUs (Intel Xeon), summing to 8.9 min.", "BoltzTraP2, band interpolation and Boltzmann transport, 3 runs (24 atoms, 20 bands): from 41 s (964 irreducible k-points) to 45 s (1,213 irreducible k-points) on 4 vCPUs (AMD EPYC), summing to 2.1 min.", "BoltzTraP2, band interpolation and search for valleys (24 atoms, 20 bands, 434 irreducible k-points): 3 s on 4 vCPUs (Intel Xeon).", "Together these used 3.5 vCPU-hours."]}}